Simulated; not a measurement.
{"formula": "Ag2HgSnTe2Se2", "space_group": "C2", "property": "Seebeck coefficient against doping and temperature", "of": {"carriers": "holes"}, "method": {"name": "Boltzmann equation at a constant relaxation time, on r²SCAN's bands with spin–orbit coupling and without rVV10", "program": "The DFT code and BoltzTraP2 26.3.1", "known_error": "In our tests on six undoped semimetals at 300 K, it had the wrong sign in four, and missed the measured coefficients by 9 to 177 μV/K. In later tests with the DFT code on ScAs and WSi₂, whose bands overlap by over 1 eV, it had the right signs, and missed their small coefficients by up to 7 μV/K. In our tests on 18 doped crystals with gaps under 1 eV in r²SCAN, it missed 76 measured coefficients by 24 μV/K in the median, and nine in ten by under 100."}, "notes": ["BoltzTraP2 interpolated the bands from 478 k-points that symmetry leaves distinct, and misses further points near the edges by about 2 meV.", "The undoped values hang on the gap, and the coefficient above all on the assumption that electrons and holes have the same relaxation time.", "Each mass is that of one parabolic band with as many holes and the same conductivity or Seebeck coefficient. Those are of the holes alone, and count the undoped crystal's own among them.", "The values without an axis are for grains of all orientations side by side. In so low a symmetry the axes are the conductivity's principal ones, which are found anew at each doping and temperature.", "While one sign of carrier conducts, the coefficient depends on how the relaxation time changes with energy, and not on its length. The second set of values has scattering in proportion to the density of states, which in doped crystals missed measurements by more, nearly always falling short, and sometimes had the wrong sign.", "Doping only moves the Fermi level in the static crystal's bands, which is crude at 10²¹ per cm³. Phonon drag and polarons are left out, and whether the crystal can be so doped or so heated isn't calculated.", "The remaining notes are on the crystal's structure and ground state.", "r²SCAN+rVV10 puts Cu's and Ag's filled d levels too high, so such a compound's gap is typically 0.6 to 1.1 eV too narrow, and can close.", "With spin–orbit coupling a gap in r²SCAN+rVV10 is usually too narrow, so it needn't be nearer the real one than the gap without."], "caution": "Some of these results are doubtful; see the notes after them.", "values": {"net_doping_per_cm3": [1e+18, 1e+19, 1e+20, 1e+21], "seebeck_coefficient_microvolt_per_K": {"300 K": [-12, 226, 124, 50], "600 K": [-71, 68, 205, 96], "900 K": [-86, -37, 214, 132]}, "seebeck_coefficient_with_scattering_by_density_of_states_microvolt_per_K": {"300 K": [-138, -120, 52, -2], "600 K": [-83, -116, -69, 16], "900 K": [-61, -74, -119, 14]}, "seebeck_coefficient_by_axis_microvolt_per_K": {"best conducting": {"300 K": [19, 215, 117, 53], "600 K": [-68, 86, 196, 100], "900 K": [-79, -29, 221, 136]}, "second": {"300 K": [-36, 231, 129, 46], "600 K": [-52, 67, 211, 91], "900 K": [-61, -11, 211, 128]}, "third": {"300 K": [-27, 237, 130, 52], "600 K": [-96, 46, 211, 98], "900 K": [-118, -73, 208, 131]}}, "conductivity_over_relaxation_time_1e18_per_ohm_m_s": {"300 K": [0.21, 0.47, 3.7, 32], "600 K": [1.1, 0.93, 3.7, 31], "900 K": [2.6, 2.3, 3.8, 28]}, "conductivity_over_relaxation_time_by_axis_1e18_per_ohm_m_s": {"best conducting": {"300 K": [0.25, 0.62, 4.4, 36], "600 K": [1.1, 1.0, 4.1, 34], "900 K": [2.7, 2.5, 4.1, 32]}, "second": {"300 K": [0.23, 0.46, 3.9, 34], "600 K": [1.1, 0.99, 3.9, 32], "900 K": [2.5, 2.4, 4.1, 29]}, "third": {"300 K": [0.16, 0.34, 2.9, 27], "600 K": [0.93, 0.78, 2.9, 26], "900 K": [2.5, 2.2, 3.2, 24]}}, "undoped_seebeck_coefficient_microvolt_per_K": {"300 K": -96, "600 K": -83, "900 K": -91}, "undoped_seebeck_coefficient_with_scattering_by_density_of_states_microvolt_per_K": {"300 K": -113, "600 K": -78, "900 K": -59}, "undoped_seebeck_coefficient_by_axis_microvolt_per_K": {"best conducting": {"300 K": -106, "600 K": -80, "900 K": -84}, "second": {"300 K": -72, "600 K": -65, "900 K": -67}, "third": {"300 K": -114, "600 K": -107, "900 K": -122}}, "undoped_conductivity_over_relaxation_time_1e18_per_ohm_m_s": {"300 K": 0.26, "600 K": 1.1, "900 K": 2.6}, "undoped_conductivity_over_relaxation_time_by_axis_1e18_per_ohm_m_s": {"best conducting": {"300 K": 0.3, "600 K": 1.2, "900 K": 2.7}, "second": {"300 K": 0.29, "600 K": 1.2, "900 K": 2.5}, "third": {"300 K": 0.2, "600 K": 0.98, "900 K": 2.5}}, "undoped_carriers_of_each_sign_per_cm3": {"300 K": 7.4e+17, "600 K": 4.5e+18, "900 K": 1.5e+19}, "fermi_level_below_the_valence_band_top_eV": {"300 K": [-0.05, 0.01, 0.1, 0.31], "600 K": [-0.11, -0.06, 0.06, 0.29], "900 K": [-0.15, -0.13, 0.01, 0.26]}, "conductivity_mass_in_electron_masses": {"300 K": [0.58, 0.63, 0.75, 0.87], "600 K": [0.74, 0.74, 0.78, 0.92], "900 K": [0.83, 0.83, 0.85, 0.99]}, "seebeck_mass_in_electron_masses": {"300 K": [0.65, 0.72, 1.0, 1.7], "600 K": [1.0, 1.0, 1.2, 1.7], "900 K": [1.3, 1.3, 1.4, 1.7]}, "highest_power_factor_over_relaxation_time_1e10_W_per_m_K2_s": {"300 K": 8.2, "600 K": 28, "900 K": 50}, "doping_at_that_power_factor_per_cm3": {"300 K": 1e+21, "600 K": 1e+21, "900 K": 1e+21}, "seebeck_coefficient_at_that_power_factor_microvolt_per_K": {"300 K": 50, "600 K": 96, "900 K": 132}, "with_a_coefficient_of_at_least_100_microvolt_per_K": {"highest_power_factor_over_relaxation_time_1e10_W_per_m_K2_s": {"300 K": 6.1, "600 K": 28}, "doping_at_that_power_factor_per_cm3": {"300 K": 2e+20, "600 K": 9e+20}, "seebeck_coefficient_at_that_power_factor_microvolt_per_K": {"300 K": 101, "600 K": 100}}, "gap_of_these_bands_eV": 0.04}, "structure": {"cell": {"a": 13.912, "b": 6.209, "c": 6.188, "beta": 115.49}, "sites": [["Ag", "4c", 0.248, 0, 0.2865], ["Hg", "2a", 0, 0.5561, 0], ["Sn", "2b", 0, 0.0571, 0.5], ["Te", "4c", 0.1367, 0.7865, 0.861], ["Se", "4c", 0.1193, 0.2726, 0.3583]], "relaxed_in": "r²SCAN+rVV10", "starting_structure": "a calculated one from the Open Quantum Materials Database"}, "ground_state": {"method": "r²SCAN+rVV10", "program": "dft", "energy_above_hull_meV_per_atom": 39, "magnetic_order": "none"}, "notes_on_the_results": {"notes": ["The undoped crystal's own electrons and holes change the coefficient by 10 μV/K or more up to 10¹⁹ per cm³ at 300 K, up to 10¹⁹ at 600 K and up to 10²⁰ at 900 K, and the second set's often at heavier doping and lower temperature too. Those values, of which some even have their sign reversed, hang on the gap, and on giving electrons and holes the same relaxation time. r²SCAN usually makes a gap too narrow. HSE06 gives these bands a gap of 0.32 eV.", "The bands have a gap of 0.04 eV, against a gap of 0.13 eV without spin–orbit coupling. A narrow gap or an overlap can change much with the method, and these results with it.", "Within 0.3 eV of their top, the valence bands have maxima at a point near k = (0, 0, 0.03) (one valley, with one spin) and at a point near k = (0.08, 0, −0.01) (2 valleys, with one spin, 0.16 eV lower). Here k is in the reciprocal axes of the conventional cell. Valleys with a barrier of under 15 meV between them count as one. Where the coupling parts the spins, a valley that is named for a point may lie beside it.", "The highest power factor is sought among the dopings of 10¹⁷ to 10²¹ per cm³ that give the coefficient the carriers' own sign, and leave the Fermi level within 0.5 eV of the gap. At 300, 600 and 900 K it is still rising at one of those limits. At 300 and 600 K its coefficient is under 100 μV/K in size, so the carriers' own conduction of heat would leave a poor thermoelectric.", "The remaining notes are on the crystal's structure and ground state.", "The crystal's relaxation moved far from the starting structure."]}, "run_times": {"this_property": ["r²SCAN single point, 2 runs (8 atoms): 8 s (36 k-points) and 21 s (144 k-points) on 4 vCPUs (AMD EPYC).", "r²SCAN single point with band energies (8 atoms, 96 k-points, bands at 141 k-points): 19 s on 16 vCPUs (AMD EPYC).", "r²SCAN single point with band energies, 2 runs (8 atoms, 96 k-points, bands at 5 k-points): 23 to 25 s each on 4 vCPUs (AMD EPYC).", "r²SCAN+SOC single point with band energies, 4 runs (8 atoms, 75 k-points): from 28 s (bands at 46 k-points) to 1.9 min (bands at 234 k-points) on 16 vCPUs (AMD EPYC), summing to 4.3 min.", "BoltzTraP2, band interpolation and Boltzmann transport (8 atoms, 10 bands, 478 irreducible k-points): 14 s on 4 vCPUs (AMD EPYC).", "BoltzTraP2, band interpolation and search for valleys (8 atoms, 10 bands, 478 irreducible k-points): 11 s on 4 vCPUs (AMD EPYC).", "Together these used 81 vCPU-minutes."]}}